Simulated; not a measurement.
{"formula": "YAg3", "space_group": "Pmmn", "property": "electric field gradients and quadrupole couplings", "method": {"name": "r²SCAN", "program": "dft", "known_error": "In our tests on 74 crystals, 83 quadrupole couplings of various elements lay typically 10% from the measured ones, and within 25% four times in five, though small ones can be far off."}, "notes": ["The gradients are for atoms at rest. Vzz is the tensor's principal value of largest size. A site's number counts its element's sites in the structure's order."], "caution": "Some of these results are doubtful; see the notes after them.", "values": {"sites": {"Y": {"Vzz_1e21_V_per_m2": 1.99, "asymmetry": 0.64}, "Ag1": {"Vzz_1e21_V_per_m2": -4.49, "asymmetry": 0.9, "Vzz_axis": "along c"}, "Ag2": {"Vzz_1e21_V_per_m2": -1.62, "asymmetry": 0.66, "Vzz_axis": "along a"}}}, "structure": {"origin_choice": 2, "cell": {"a": 4.996, "b": 6.177, "c": 5.206}, "sites": [["Y", "2a", 0.25, 0.25, 0.1516], ["Ag", "2b", 0.25, 0.75, 0.1857], ["Ag", "4e", 0.25, 0.5055, 0.6582]], "relaxed_in": "r²SCAN", "starting_structure": "a calculated one from the Alexandria database"}, "ground_state": {"method": "r²SCAN", "program": "dft", "energy_above_hull_meV_per_atom": 12, "magnetic_order": "none"}, "notes_on_the_results": {"notes": ["By Löwdin's projections, Ag1's d orbitals hold 9.80 electrons, and dxy + dx²−y² − (dxz + dyz)/2 − dz² is −0.01, with z along the axis of Vzz; Ag2's d orbitals hold 9.80 electrons, and dxy + dx²−y² − (dxz + dyz)/2 − dz² is 0.00, with z along the axis of Vzz. These counts move charge from anions to cations, so they compare only between sites with like neighbours, and to about 0.03 electron. A positive imbalance makes Vzz more positive, but uneven p orbitals, which aren't counted, often outweigh it.", "At Y, a coarser mesh of k-points may change the gradient by up to a quarter, or by 0.04 × 10²¹ V/m² where it is small.", "Where the asymmetry is near 1, Vzz's sign and axis say little.", "The remaining notes are on the crystal's structure and ground state.", "Learned potentials relaxed some other structures of this formula and put them higher, and DFT didn't calculate them, so one may still be lower."]}, "run_times": {"this_property": ["r²SCAN single point with electric field gradients, 2 runs (8 atoms): 10 s (1,134 k-points) and 21 s (2,548 k-points) on 16 vCPUs (AMD EPYC).", "r²SCAN single point (8 atoms, 560 k-points): 19 s on 4 vCPUs (AMD EPYC).", "Together these used 9.5 vCPU-minutes."]}}